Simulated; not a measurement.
{"formula": "Na3SmBr6", "space_group": "R-3", "property": "large polarons", "method": {"name": "r²SCAN+rVV10, by Fröhlich's model and Feynman's solution of it, from the band masses, the Born charges and the vibrations at Γ, with the response to a field in r²SCAN", "program": "our DFT code", "known_error": "In our tests on six simple semiconductors and halides, the electrons' coupling lay within 20% of the value that follows from measurements in five (listed by Devreese, arXiv:cond-mat/0004497) and was half of it in CuCl (whose measured phonon we took from memory), and holes, edges of d or f bands and compounds of Pb, Bi or Po weren't tested; none of those tests used our PAW files with 4f in the core."}, "notes": ["Spin–orbit coupling is left out. Where an edge is made of the levels of Br, other than s levels, it can change that carrier's mass severalfold, and the other values change with the mass.", "With 4f held in the core, the band edges are those of the other electrons, and the real crystal may have a 4f level between them.", "Masses are in electron masses, at the polar phonons' energy from each band edge, and α is the Fröhlich coupling. The model leaves out short-range forces, which can trap a carrier whatever its α.", "Here k is in the reciprocal vectors of the cell that is given.", "The remaining notes are on the crystal's structure and ground state.", "Sm is calculated as trivalent, with its 4f electrons held in the core, so their moment and levels are left out. Its PAW file is pslibrary's, regenerated with an added f projector that was set by agreement with VASP.", "Sm's empty 4f level may really lie below the conduction band, and narrow the gap.", "The gap in r²SCAN+rVV10 is usually too narrow, unless a real 4f level lies inside it."], "caution": "Some of these results are doubtful; see the notes after them.", "values": {"electron_frohlich_coupling": null, "electron_polaron_binding_meV": null, "electron_polaron_mass_m_e": null, "hole_frohlich_coupling": 9.24, "hole_polaron_binding_meV": null, "hole_polaron_mass_m_e": null, "mean_longitudinal_polar_phonon_meV": 23}, "structure": {"cell": {"a": 7.297, "c": 20.157}, "sites": [["Na", "3a", 0, 0, 0], ["Na", "6c", 0, 0, 0.3116], ["Sm", "3b", 0, 0, 0.5], ["Br", "18f", 0.0137, 0.3646, 0.252]], "relaxed_in": "r²SCAN+rVV10", "starting_structure": "a calculated one from the Open Quantum Materials Database"}, "ground_state": {"method": "r²SCAN+rVV10", "program": "our DFT code", "energy_above_hull_meV_per_atom": 38, "magnetic_order_without_4f_moments": "none"}, "notes_on_the_results": {"notes": ["ε∞ is 2.94 and ε₀ is 6.43, and 1/ε∞ − 1/ε₀, as a mean over directions, is 0.183. The longitudinal polar modes that screen most lie between 11 and 27 meV.", "Electrons, at the zone-boundary point k = (0.5, 0, 0.5): the conductivity mass is 2.3, and α uses ⟨√m⟩² = 2.6. Summed over the polar modes, α is 7.29, and with a mean phonon of 23 meV the length √(ħ/2mω) is 8.1 Å. The polaron is bound by 193 meV, and its mass is 96. With the band's anisotropy, the coupling is taken to add to the polaron's mass as α = 8.39 would in a round band. By direction and band, the masses run from about 1.2 to 5.7 or more, so one mass stands for them only roughly. The polaron's binding and mass are unsure, since so strongly coupled a carrier may well trap itself and hop, which a large polaron's model doesn't describe. None of these numbers for the electrons counts as a value, since in r²SCAN+rVV10 another valley at the zone-boundary point k = (0, 0.5, 1), or a flat stretch of the band, lies within 0.05 eV of their edge, and the model leaves that out.", "Holes, at a point near k = (0.03, 0.1, 0.33): the conductivity mass is 3.6, and α uses ⟨√m⟩² = 4.1. Summed over the polar modes, α is 9.24, and with a mean phonon of 23 meV the length √(ħ/2mω) is 6.4 Å. The polaron is bound by 270 meV, and its mass is 560. With the band's anisotropy, the coupling is taken to add to the polaron's mass as α = 10.68 would in a round band. By direction and band, the masses run from about 1.7 to 8.4 or more, so one mass stands for them only roughly. The polaron's binding and mass count as no value, since so strongly coupled a carrier may well trap itself and hop, which a large polaron's model doesn't describe.", "The remaining notes are on the crystal's structure and ground state.", "Another structure of this formula, one built by analogy with a form of Na₃GdBr₆, in space group R3, lies 13 meV per atom below the crystal."]}, "run_times": {"this_property": ["Our DFT code, r²SCAN+rVV10 finite-difference Γ-point phonons with their ground state (10 atoms, 50 k-points): 14 min on 16 vCPUs (AMD EPYC).", "Our DFT code, r²SCAN DFPT permittivity and Born charges with their ground state (10 atoms, 50 k-points, 72-point k-mesh for the field's response in a reduced basis, 256-point k-mesh for the sum of the electric susceptibility): 1.9 min on 16 vCPUs (AMD EPYC).", "Our DFT code, r²SCAN+rVV10 single point with band energies, 2 runs (10 atoms, 50 k-points): 13 s (bands at 189 k-points) and 15 s (bands at 393 k-points) on 16 vCPUs (AMD EPYC).", "Our DFT code, r²SCAN+rVV10 single point with band energies, 4 runs (10 atoms, 50 k-points): from 8 s (bands at 9 k-points) to 13 s (bands at 13 k-points) on 4 vCPUs (AMD EPYC), summing to 38 s.", "Together these used 4.3 vCPU-hours."]}}